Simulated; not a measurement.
{"formula": "MoMn2P12", "space_group": "C2/c", "property": "refractive index and optical absorption", "method": {"name": "r²SCAN by independent particles, moved to HSE06's gap, without excitons, local fields, phonons or spin–orbit coupling", "program": "dft"}, "notes": ["The onsets share the error of HSE06's gap. In our tests on eight compounds of Cr, Fe, Co or Ni without moments, HSE06's gap was always wider than the measured one, by 0.5 to 2.3 eV, about as much as it lay above plain r²SCAN's.", "Coordinates of k are in the reciprocal axes of the conventional cell."], "caution": "Some of these results are doubtful; see the notes after them.", "structure": {"cell": {"a": 15.977, "b": 5.72, "c": 10.572, "beta": 115.95}, "sites": [["Mo", "4e", 0, 0.1952, 0.25], ["Mn", "8f", 0.1806, 0.3093, 0.0458], ["P", "8f", 0.0332, 0.4548, 0.9266], ["P", "8f", 0.0616, 0.1399, 0.6668], ["P", "8f", 0.1165, 0.0518, 0.5046], ["P", "8f", 0.1532, 0.325, 0.241], ["P", "8f", 0.1781, 0.3239, 0.8366], ["P", "8f", 0.2271, 0.323, 0.5751]], "relaxed_in": "r²SCAN", "starting_structure": "a calculated one from the Materials Project"}, "values": {"refractive_index_at_long_wavelengths": 4.08, "electronic_permittivity": 16.6, "refractive_index_at_589_nm": 4.81, "refractive_index_at_589_nm_by_polarisation": {"at 41° from a": 4.72, "at 15° from c": 4.83, "along b": 4.88}, "birefringence_at_long_wavelengths": 0.079, "birefringence_at_589_nm": 0.156, "abbe_number": null, "onset_of_direct_absorption_at_1_per_μm_eV": 1.22, "onset_above_band_gap_eV": 0.46, "onset_of_direct_absorption_at_10_per_μm_eV": 2.05, "direct_absorption_at_589_nm_per_μm": 14, "efficiency_of_an_ideal_solar_cell_0.5_μm_thick_by_direct_absorption_percent": 16.9}, "ground_state": {"method": "r²SCAN", "program": "dft", "energy_above_hull_meV_per_atom": 11, "magnetic_order": "none"}, "notes_on_the_results": {"notes": ["The shift to HSE06's gap, of 0.62 eV, is probably set by d or f levels. It would then be false for the other transitions, and this spectrum far from the real one.", "Every transition is moved up by 0.62 eV, which makes the least direct gap 1.15 eV, as in HSE06. The band gap in HSE06 is 0.76 eV, and without phonons nothing is absorbed between the two.", "The transition across r²SCAN's least direct gap, at the zone-boundary point k = (0.5, 0.5, 0), is weak: its Kane energy 2|p|²/m is 0.02 eV, as a mean over polarisations. The first transition at that point whose mean Kane energy is 1 eV or more lies 2.03 eV higher.", "Some polarisation reaches 1 per μm at 1.18 eV, and at 1.29 eV all of them do, a spread of 0.12 eV. The first polarisation lies at 5° from c and the last at 16° from a, 85° apart.", "Up to 8 eV, the mean ε₂, smoothed, has a peak of 26 at 5.0 eV.", "Light of 589 nm lies above the direct gap, so the index there is the real part of a complex one, which we haven't tested and which can change fast with the wavelength. The mean index rises by 0.2056 from 656 to 486 nm, for an Abbe number of 18.5, which doesn't count, since the crystal absorbs at or near those wavelengths.", "Sunlight (AM1.5G) offers 57.1 mA/cm² above the band gap of 0.76 eV, of which a film 500 nm thick on a mirror, with no reflection at its front, absorbs 39.2 by direct transitions. With only the radiative loss of a perfect absorber with that gap, a film's efficiency would be 16.9%. With so indirect a gap a real film also absorbs with a phonon's help, as silicon does, and could be far more efficient. That is as uncertain as the absorption near the edge.", "The shift exceeds the gap that it corrects, so the strength of the absorption near the edge is uncertain.", "The remaining notes are on the crystal's structure and ground state.", "In r²SCAN, a gap as narrow as this crystal's is often half the real one, or less."], "on_the_method": {"known_error": "In our test on pyrite, in which so large a shift was set by d levels, this method put the edge of absorption over 1 eV too high."}}, "run_times": {"this_property": ["HSE06 single point with band energies (30 atoms, 36 k-points, bands at 4 k-points): 37 s on 16 vCPUs (AMD EPYC).", "r²SCAN single point with independent-particle optics, 2 runs (30 atoms, 72 k-points): 20 s (1 k-point for the optics, 69 empty bands) and 7.3 min (122 empty bands) on 16 vCPUs.", "Together these used 2.2 vCPU-hours."]}}